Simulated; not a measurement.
{"formula": "Sr3Ru2O7", "space_group": "I4/mmm", "property": "phonon-limited electrical resistivity", "method": {"name": "An attempt at harmonic phonons and their coupling to each spin's electrons by linear response in PBEsol, without spin–orbit coupling", "program": "dft", "known_error": "It leaves out magnons and disorder of the spins, and in our tests it gave 0.24 to 0.79 times the measured resistivities of seven magnets that are ordered at 300 K, and Fe's current a polarisation of 21%, against 77% measured in a film (arXiv:2412.20531)."}, "notes": ["It's in PBEsol since we don't run r²SCAN's linear response on magnets.", "The remaining notes are on the crystal's structure and ground state.", "A real form can lie above another if it is made at high pressure or temperature. DFT can also misrank two forms, as r²SCAN puts rutile above anatase, and hcp Co above bcc.", "Without a U, r²SCAN can turn an insulating oxide or halide with moments into a metal.", "r²SCAN can give a metal moments that are too large, or that the real one lacks, and can choose the wrong order."], "caution": "The crystal's structure or ground state is in some doubt; see the notes after the results.", "values": {"resistivity_300K_microohm_cm": null}, "structure": {"cell": {"a": 3.942, "c": 20.278}, "sites": [["Sr", "2a", 0, 0, 0], ["Sr", "4e", 0, 0, 0.1837], ["Ru", "4e", 0, 0, 0.4024], ["O", "2b", 0, 0, 0.5], ["O", "4e", 0, 0, 0.3043], ["O", "8g", 0, 0.5, 0.0963]], "relaxed_in": "r²SCAN", "starting_structure": "a calculated one from the Materials Project"}, "ground_state": {"method": "r²SCAN", "program": "dft", "energy_above_hull_meV_per_atom": 6, "magnetic_order": "ferromagnetic", "kind_of_order_is_decided_in_this_method": false}, "notes_on_the_results": {"notes": ["No value is given. In PBEsol it has an imaginary harmonic phonon, of 5.0i meV at q = (0.33, 0, 1) in the reciprocal axes of the cell that is given. In this magnetic order the crystal may distort, or be held by its atoms' own motion, or the functional may be wrong. In that phonon, O has 99% of the atoms' mean square displacement. That displacement is 55% along c and 45% in the plane of a and b. Of the mean square motion between O and its nearest neighbours (Ru), nearly all is across the bonds. The run stops at the first phonon past about 2.5i meV, so any that it hadn't reached may be more strongly imaginary. For the linear response, the crystal was first relaxed again in PBEsol, where its volume is 2.1% smaller. The moments within its atoms' spheres are 15% below the ground state's, and its net moment is 3.63 μB per formula unit, against the ground state's 4.10.", "The remaining notes are on the crystal's structure and ground state.", "The crystal lies 6 meV per atom above another structure of this formula, one from the Materials Project in space group Ccce.", "The magnetic order is undecided, since the lowest states are too close to rank with confidence.", "The ground state leaves out spin–orbit coupling, which is strong on Ru, and can change or remove the moments, and with them the order and any gap."]}, "run_times": {"this_property": ["PBEsol single point, 2 runs (12 atoms, spin-polarised): 7 s (64 k-points) and 20 s (675 k-points) on 4 vCPUs (AMD EPYC).", "PBEsol relaxation (12 atoms, 256 k-points, spin-polarised, 6 steps): 12 s on 16 vCPUs (AMD EPYC).", "PBEsol DFPT electron–phonon coupling with its ground state and Boltzmann resistivity, stopped early after an imaginary phonon (12 atoms, 243 k-points, 9-point q-mesh, spin-polarised): 11 min on 60 vCPUs (Intel Xeon).", "Together these used 11 vCPU-hours."]}}